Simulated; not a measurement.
{"formula": "AuRu2O3F6", "space_group": "Cm", "property": "core-level shift in X-ray photoemission", "of": {"line": "F 1s", "reference": "LiF, in space group 225"}, "method": {"name": "r²SCAN without spin–orbit coupling, with a core electron taken out of one atom in a supercell of 48 atoms, and the valence electrons relaxed (ΔSCF). Our own script subtracts the reference crystal's result", "program": "VASP 6.6.1, with our DFT code and pydefect 0.10.1 for a charged supercell's images", "known_error": "We have set no line of F against a measurement. Counted from the valence band's top, O's line in four ionic oxides came out 1.1 to 1.4 eV too high in our tests, and any such error in the reference's line makes this shift too low, unless this crystal shares it."}, "notes": ["The spins were started in the crystal's ferrimagnetic order. The reference, LiF, is calculated with no moments allowed, so any shift includes what the moments themselves do.", "The hole leaves the supercell charged. The screening part includes a correction of +0.26 eV for its periodic images, with the electrons' permittivity of 5.9 to 12.5 that our DFT code gives in PBEsol+U.", "Counted from the valence band's top, as the known error's measurements of such crystals are too, a shift tells as much of that top as of the atom's charge. Counted from the Fermi level, as most spectra are, the line would lie higher by up to that top's real distance from the conduction band. The top is r²SCAN's, whose error differs between kinds of state, so a small shift between two crystals with unlike tops may be the functional's.", "The reference is counted from its valence band's top, so the shift is higher than it would be from its Fermi level, by up to its gap. The reference's hole is corrected for its periodic images, and that is subtracted with it.", "The sites of F are numbered as the structure lists them, and a value without a site is the mean over its atoms.", "A positive shift is a higher binding energy than the reference's. The initial-state part is from the level's depth in the ground state, and the screening part is positive where the hole is screened less well than in the reference. Satellites, vibrations and surfaces are left out.", "The level's depth is from the crystal's own cell, and the screening part from two runs of the supercell with the same settings, with the hole and without. There the hole's atom is a species of its own, and the others may have softer PAW files.", "The reference was calculated at its measured structure.", "The remaining notes are on the crystal's structure and ground state.", "The magnetic orders were compared without spin–orbit coupling, which is strong on Ru, and can change which is lowest.", "r²SCAN can choose the wrong magnetic order, or give one to a crystal that really has none."], "caution": "The crystal's structure or ground state is in some doubt; see the notes after the results.", "structure": {"cell": {"a": 9.005, "b": 5.48, "c": 7.48, "beta": 109.15}, "sites": [["Au", "2a", 0, 0, 0], ["Ru", "2a", 0.3281, 0, 0.6588], ["Ru", "2a", 0.5997, 0, 0.4031], ["O", "2a", 0.4209, 0, 0.473], ["O", "4b", 0.1919, 0.25, 0.5664], ["F", "2a", 0.2821, 0, 0.888], ["F", "2a", 0.7653, 0, 0.303], ["F", "4b", 0.4957, 0.2395, 0.7939], ["F", "4b", 0.4966, 0.2423, 0.205]], "relaxed_in": "r²SCAN", "starting_structure": "a calculated one from the Alexandria database"}, "values": {"binding_energy_shift_eV": 0.85, "initial_state_part_eV": 3.58, "screening_part_eV": -2.73, "binding_energy_shift_by_site_eV": {"F1": 0.23, "F2": 0.08, "F3": 1.23, "F4": 1.18}, "initial_state_part_by_site_eV": {"F1": 3.06, "F2": 2.93, "F3": 3.95, "F4": 3.81}, "screening_part_by_site_eV": {"F1": -2.83, "F2": -2.85, "F3": -2.72, "F4": -2.63}, "counted_from": "the valence band's top", "reference_counted_from": "the valence band's top"}, "ground_state": {"method": "r²SCAN", "program": "our DFT code", "energy_above_hull_meV_per_atom": 56, "magnetic_order": "ferrimagnetic"}, "notes_on_the_results": {"notes": ["Only the shift is given, since we have no measured line of the reference to set a scale.", "The remaining notes are on the crystal's structure and ground state.", "The crystal's relaxation began in space group C2/m with 12 atoms in the primitive cell, and didn't keep that symmetry.", "Without a U, the gap in r²SCAN of a compound with moments on an open d shell can be several times too narrow."]}, "run_times": {"this_property": ["Our DFT code, PBEsol+U DFPT permittivity and Born charges with their ground state (12 atoms, 192 k-points, further k-points of its own for the field's response, spin-polarised): 78 s on 16 vCPUs (AMD EPYC).", "pydefect, image-charge correction, 2 runs: 2 s each on 4 vCPUs (AMD EPYC).", "Our DFT code, r²SCAN DFPT permittivity and Born charges with their ground state (2 atoms, 8×8×8 k-mesh, further k-points of its own for the field's response): 19 s on 4 vCPUs (Intel Xeon).", "Its runs, timed or not, include those on its reference."]}}